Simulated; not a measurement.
{"formula": "CdTe", "space_group": "P6_422", "property": "lattice thermal conductivity", "of": {"temperature_K": 300}, "method": {"name": "the phonons' Boltzmann equation with three-phonon, four-phonon and isotope scattering, and wave-like tunnelling between branches, on forces from r²SCAN+rVV10", "program": "The DFT code, phono3py 4.13 and FourPhonon 1.3, with our own scripts for the force constants", "known_error": "In our test of r²SCAN near 300 K on 7 crystals with such strongly damped phonons, it was typically a factor of 1.4 from the measured value, and mostly too low."}, "notes": ["The conductivity is a mean over directions, for the perfect lattice as it is at 0 K, whether or not that survives to this temperature.", "The force constants were fitted to the forces in 124 randomly displaced supercells, with Born charges found by perturbation theory with r²SCAN.", "The strongest bonds set the cubic forces' share, which says little of a loosely held atom.", "The carriers' medians are weighted by the heat that each mode carries, and that of the free path needn't be the product of the other two. These medians follow whichever modes still carry the heat, so more scattering can raise them.", "Branches are counted from the lowest at each wavevector.", "The phonons' mesh has 2,023 wavevectors, and a listed mode's share of the heat is that of all its equivalent wavevectors together. The modes nearest Γ also stand for the longer waves that the mesh misses, so their shares, and those of the lowest frequencies, depend on the mesh. The four-phonon rates are sampled at random, so the lifetime and share of a mode that is scattered mostly that way can be far off.", "Tunnelling between branches is in the conductivity, and is left out of the shares of the heat and of the medians. Tunnelling isn't calculated again for any figure in grains, with one isotope or without four-phonon scattering.", "The grains' walls are taken to scatter every phonon.", "Wavevectors q are in the reciprocal axes of the conventional cell.", "The values leave out spin–orbit coupling.", "The remaining notes are on the crystal's structure and ground state.", "A real form can lie above another if it is made at high pressure or temperature. DFT can also misrank two forms, as r²SCAN puts rutile above anatase, and hcp Co above bcc.", "Without spin–orbit coupling, a narrow gap in r²SCAN+rVV10 of a compound of Sb, Te, Hg or Tl can be too wide as well as too narrow."], "caution": "Some of these results are doubtful; see the notes after them.", "structure": {"cell": {"a": 4.526, "c": 10.426}, "sites": [["Cd", "3c", 0.5, 0, 0], ["Te", "3d", 0.5, 0, 0.5]], "relaxed_in": "r²SCAN+rVV10", "starting_structure": "a calculated one from the Materials Project"}, "values": {"conductivity_W_per_m_K": 1.2, "conductivity_by_axis_W_per_m_K": {"a": 1.2, "b": 1.2, "c": 1.4}, "isotopically_pure_conductivity_W_per_m_K": 1.2, "conductivity_in_100_nm_grains_W_per_m_K": 0.94, "lattice_thermal_diffusivity_mm2_per_s": 0.94, "isochoric_heat_capacity_MJ_per_m3_K": 1.31, "heat_carriers": {"median_free_path_nm": 13, "median_speed_km_per_s": 1.4, "median_lifetime_ps": 9.3, "percent_of_heat_capacity_that_carries_half_the_heat": 1.6}, "frequency_below_which_heat_is_carried_cm-1": {"50%": 29, "90%": 77}, "percent_of_heat_by_frequency_cm-1": {"0 to 20": 30, "20 to 40": 38, "40 to 60": 15, "60 to 80": 8, "80 to 100": 4, "100 to 120": 3, "over 120": 3}, "percent_of_heat_by_branch": {"1": 8, "2": 21, "3": 13, "4": 24, "5": 6, "6": 5, "7 to 18": 25}, "modes_that_carry_the_most_heat": [{"branch": 4, "at": "q = (1/17, 0, 0)", "equivalent_wavevectors": 6, "frequency_cm-1": 16, "speed_km_per_s": 3.2, "lifetime_ps": 83, "percent_of_heat": 9.6}, {"branch": 4, "at": "q = (1/17, 0, 1/7)", "equivalent_wavevectors": 12, "frequency_cm-1": 23, "speed_km_per_s": 3.3, "lifetime_ps": 22, "percent_of_heat": 4.8}, {"branch": 2, "at": "q = (1/17, 0, 0)", "equivalent_wavevectors": 6, "frequency_cm-1": 9, "speed_km_per_s": 1.8, "lifetime_ps": 130, "percent_of_heat": 4.4}, {"branch": 4, "at": "q = (0, 0, 1/7)", "equivalent_wavevectors": 2, "frequency_cm-1": 16, "speed_km_per_s": 3.5, "lifetime_ps": 57, "percent_of_heat": 2.6}, {"branch": 2, "at": "q = (0, 0, 1/7)", "equivalent_wavevectors": 2, "frequency_cm-1": 9, "speed_km_per_s": 1.8, "lifetime_ps": 220, "percent_of_heat": 2.6}, {"branch": 1, "at": "q = (1/17, 0, 1/7)", "equivalent_wavevectors": 12, "frequency_cm-1": 11, "speed_km_per_s": 1.6, "lifetime_ps": 37, "percent_of_heat": 1.8}, {"branch": 2, "at": "q = (2/17, 0, 1/7)", "equivalent_wavevectors": 12, "frequency_cm-1": 17, "speed_km_per_s": 1.4, "lifetime_ps": 43, "percent_of_heat": 1.4}, {"branch": 1, "at": "q = (1/17, 0, 0)", "equivalent_wavevectors": 6, "frequency_cm-1": 8, "speed_km_per_s": 1.5, "lifetime_ps": 52, "percent_of_heat": 1.3}], "heat_capacity_weighted_anharmonic_linewidth_percent_of_frequency": 5.9, "cubic_forces_at_classical_thermal_displacements_percent_of_harmonic": 25, "four_phonon_percent_of_heat_carrying_phonons_scattering": 21, "tunnelling_percent_of_conductivity": 13}, "measured": ["Measured on CdTe (F-43m): thermal conductivity 0.06 W/(cm K) (298 K, approximate value).", "Measured on CdTe (F-43m): thermal conductivity 7.5 W/(m K) (300 K).", "Measured on CdTe (zincblende, F-43m): thermal conductivity 0.06 W/(cm K).", "Measured on CdTe (F-43m): thermal conductivity 0.06 W/(cm K), or 6 W/(m K) (300 K).", "Measured on CdTe (sphalerite, F-43m): thermal conductivity 5.85 W/(m K) (300 K)."], "ground_state": {"method": "r²SCAN+rVV10", "program": "dft", "energy_above_hull_meV_per_atom": 72, "magnetic_order": "none"}, "notes_on_the_results": {"notes": ["The conductivity would be 29% higher without four-phonon scattering, and 3% lower in the relaxation-time approximation.", "Our own correction for the longest sound waves, which phono3py's mesh samples poorly, gives 10% of the conductivity.", "At 300 K its phonons are strongly damped. Heat then also shifts their frequencies, which is left out, and can change the value by a third or more.", "A separate calculation of its harmonic spectrum, by frozen waves, found no imaginary mode at its own wavevectors.", "The remaining notes are on the crystal's structure and ground state.", "The crystal's relaxation began in space group P3_121 with 6 atoms in the primitive cell, and ended within 0.03 Å of the higher symmetry of space group P6_422.", "The crystal lies 72 meV per atom above another structure of this formula, a measured one (COD 9008840) in space group F-43m."]}, "run_times": {"this_property": ["Drawing of randomly displaced supercells: 1 s on 4 vCPUs (AMD EPYC).", "r²SCAN+rVV10 single point, 86 runs: from 7 s (24 atoms, 12 k-points) to 24 s (30 atoms, 30 k-points) on 16 vCPUs (AMD EPYC), summing to 16 min.", "r²SCAN+rVV10 single point, 42 runs: from 16 s to 25 s (both of those: 18 atoms, 16 k-points) on 4 vCPUs (AMD EPYC), summing to 14 min.", "r²SCAN DFPT permittivity and Born charges with their ground state (6 atoms, 243 k-points, 243-point k-mesh for the density and further k-points of its own for the field's response): 38 s on 16 vCPUs (AMD EPYC).", "phono3py and FourPhonon, phonon Boltzmann transport with three-phonon scattering and randomly sampled four-phonon processes, after a fit of force constants to given forces (6 atoms, 2,023 three-phonon q-points): 2.5 min on 16 vCPUs (AMD EPYC).", "Together these used 6.0 vCPU-hours."]}}